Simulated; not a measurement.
{"formula": "TlNdS2", "space_group": "R-3m", "property": "Bader charges", "method": {"name": "r²SCAN+rVV10, with Bader's analysis of the density", "program": "our DFT code", "known_error": "In our tests on ten compounds of lanthanides with 4f in the core, our DFT code's charge on the lanthanide was 0.03 to 0.08 e higher than VASP's, and no other element's differed by more."}, "notes": ["A Bader charge is not an oxidation state: in a salt it's usually smaller, and in an alloy it also counts how the atoms share the space.", "Our own script averages the atoms' charges, and gives any maximum of the density on a bond between two like atoms of a non-metal or metalloid to those atoms.", "The values leave out spin–orbit coupling.", "The remaining notes are on the crystal's structure and ground state.", "Nd is calculated as trivalent, with its 4f electrons held in the core, so their moment and levels are left out. Its PAW file is pslibrary's, regenerated with an added f projector that was set by agreement with VASP.", "The gap in r²SCAN+rVV10 is typically 20 to 30% too narrow, by our tests.", "The ground state's values with spin–orbit coupling are our DFT code's without it, plus the changes that VASP finds in r²SCAN, since our DFT code can't add it with our PAW files that hold 4f electrons in the core."], "structure": {"cell": {"a": 4.145, "c": 22.288}, "sites": [["Tl", "3a", 0, 0, 0], ["Nd", "3b", 0, 0, 0.5], ["S", "6c", 0, 0, 0.2358]], "relaxed_in": "r²SCAN+rVV10", "starting_structure": "a calculated one from the Materials Project"}, "values": {"mean_charges_e": {"Tl": 0.61, "Nd": 1.94, "S": -1.27}, "mean_basin_volumes_Å3": {"Tl": 30.4, "Nd": 19.2, "S": 30.5}}, "ground_state": {"method": "r²SCAN+rVV10", "program": "our DFT code", "energy_above_hull_meV_per_atom": 0, "magnetic_order_without_4f_moments": "none"}, "run_times": {"this_property": ["Our DFT code, r²SCAN+rVV10 single point with Bader charges (4 atoms, 392 k-points): 8 s on 4 vCPUs (AMD EPYC)."]}}